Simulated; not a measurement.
{"formula": "MnPd8Ga2", "space_group": "C2/m", "property": "altermagnetism and spin splitting", "method": {"name": "r²SCAN", "program": "dft", "known_error": "Its classing of a given order agreed with a second analysis for all 137 antiferromagnets in our tests, so it is as sure as the calculated order and structure."}, "notes": ["The remaining notes are on the crystal's structure and ground state.", "r²SCAN can give a metal moments that are too large, or that the real one lacks, and can choose the wrong order."], "structure": {"cell": {"a": 13.572, "b": 4.075, "c": 6.276, "beta": 110.3}, "sites": [["Mn", "2a", 0, 0, 0], ["Pd", "4i", 0.104, 0, 0.4667], ["Pd", "4i", 0.177, 0, 0.9304], ["Pd", "4i", 0.3467, 0, 0.7819], ["Pd", "4i", 0.4598, 0, 0.2682], ["Ga", "4i", 0.284, 0, 0.3409]], "relaxed_in": "r²SCAN", "starting_structure": "a calculated one from the Alexandria database"}, "values": {"is_altermagnet": false, "largest_spin_moment_within_a_sphere_μB": 4.16}, "ground_state": {"method": "r²SCAN", "program": "dft", "energy_above_hull_meV_per_atom": 34, "magnetic_order": "antiferromagnetic"}, "notes_on_the_results": {"notes": ["In the calculated order, spins are parallel out to 4.07 Å, and opposed in all of the Mn–Mn pairs at 6.28 Å and in all at 7.09 Å. The real crystal's pattern can be another.", "It isn't an altermagnet, since a translation takes one spin's atoms to the other's, which makes the two spins' bands the same at every k-point. None of the orders that were searched is one."]}}